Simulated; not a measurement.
{"formula": "AuSc2NpO8", "space_group": "C2/m", "property": "refractive index and optical absorption", "method": {"name": "r²SCAN by independent particles, moved to HSE06's gap, without excitons, local fields, phonons or spin–orbit coupling", "program": "dft", "known_error": "In our tests on 54 crystals with direct gaps over 1.2 eV, it missed the refractive index measured below the gap by 3% on average, while Abbe numbers were about a quarter too high, and absorption near the edge was often only half the measured."}, "notes": ["The onsets share the error of HSE06's gap. In our three tests on gaps that end in an empty f level, HSE06 without spin–orbit coupling lay 0 to 1.1 eV above the measured optical gap.", "Coordinates of k are in the reciprocal axes of the conventional cell.", "The remaining notes are on the crystal's structure and ground state.", "Where empty 5f levels set the gap, that in r²SCAN can be far narrower than a hybrid functional's, and we haven't tested it against measurement."], "caution": "Some of these results are doubtful; see the notes after them.", "structure": {"cell": {"a": 7.111, "b": 6.607, "c": 6.665, "beta": 97.06}, "sites": [["Au", "2a", 0, 0, 0], ["Sc", "4i", 0.4718, 0, 0.2336], ["Np", "2c", 0, 0, 0.5], ["O", "4g", 0, 0.3035, 0], ["O", "4h", 0, 0.3005, 0.5], ["O", "4i", 0.1833, 0, 0.2499], ["O", "4i", 0.2203, 0, 0.6802]], "relaxed_in": "r²SCAN", "starting_structure": "a calculated one from the Alexandria database"}, "values": {"refractive_index_at_long_wavelengths": 2.26, "electronic_permittivity": 5.1, "refractive_index_at_589_nm": 2.37, "refractive_index_at_589_nm_by_polarisation": {"at 26° from a": 2.17, "at 33° from c": 2.44, "along b": 2.48}, "birefringence_at_long_wavelengths": 0.276, "birefringence_at_589_nm": 0.313, "abbe_number": null, "onset_of_direct_absorption_at_1_per_μm_eV": 2.8, "onset_above_band_gap_eV": 0.42, "onset_of_direct_absorption_at_10_per_μm_eV": 3.57, "direct_absorption_at_589_nm_per_μm": 0, "efficiency_of_an_ideal_solar_cell_0.5_μm_thick_by_direct_absorption_percent": 6.4}, "ground_state": {"method": "r²SCAN", "program": "dft", "energy_above_hull_meV_per_atom": 71, "magnetic_order": "none"}, "notes_on_the_results": {"notes": ["Every transition is moved up by 1.63 eV, which makes the least direct gap 2.38 eV, as in HSE06. That is also its band gap.", "The transition across r²SCAN's least direct gap, at the zone-boundary point k = (1, 0, 0), is forbidden or nearly so: its Kane energy 2|p|²/m is under 0.01 eV. The first transition at that point whose mean Kane energy is 1 eV or more lies 3.02 eV higher.", "Direct absorption that is under 1 per μm, but can still matter in a thick piece, begins at the least direct gap of 2.38 eV.", "Some polarisation reaches 1 per μm at 2.75 eV, and at 2.87 eV all of them do, a spread of 0.11 eV. The first polarisation lies at 45° from c and the last along b, 90° apart.", "Up to 9 eV, the mean ε₂, smoothed by 0.1 eV, has peaks of 5.1 at 5.9 eV, 4.9 at 6.6 eV and 6.1 at 7.5 eV.", "The mean index rises by 0.0994 from 656 to 486 nm, for an Abbe number of 13.7, which doesn't count, since the crystal absorbs at or near those wavelengths.", "Sunlight (AM1.5G) offers 7.7 mA/cm² above the band gap of 2.38 eV, of which a film 500 nm thick on a mirror, with no reflection at its front, absorbs 3.4. With only the radiative loss of a perfect absorber with that gap, a film's efficiency would be 6.4%. That is as uncertain as the absorption near the edge.", "The shift exceeds the gap that it corrects, so the strength of the absorption near the edge is uncertain. With an empty 5f shell, the real absorption can begin far under HSE06's gap. UO₃'s begins about 1 eV under it (Wei et al., Chem. Sci. 16, 6744, 2025), and uranyl salts absorb from 2.5 eV (Skrodzki et al., Sci. Rep. 8, 11629, 2018), though our HSE06 gives UO₂F₂ a gap of 5.0 eV. If p, d or f levels of Au and Np form a band edge, spin–orbit coupling mixes them, which can brighten a weak or forbidden transition, though not one that parity forbids, and can shrink the spread between polarisations. r²SCAN misplaces the f levels of Np, so the transitions from or to them are unreliable.", "Spin–orbit coupling, which is left out, narrows the least direct gap by 0.16 eV, and may move the onsets by as much."]}, "run_times": {"this_property": ["HSE06 single point with band energies (12 atoms, 108 k-points, bands at 3 k-points): 3.8 min on 16 vCPUs (Intel Xeon).", "r²SCAN single point with independent-particle optics, 2 runs (12 atoms, 240 k-points): 79 s (1 k-point for the optics, 38 empty bands) and 17 min (57 empty bands, k·p interpolation between the k-points) on 4 vCPUs (Intel Xeon).", "Together these used 2.2 vCPU-hours."]}}